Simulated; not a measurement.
{"formula": "Al4SnO7", "space_group": "Pmn2_1", "property": "electronic permittivity and Born charges", "method": {"name": "HSE06 perturbation theory, with the ions held, on the structure from r²SCAN", "program": "dft", "known_error": "In our tests of HSE06 on 19 crystals without moments, the electronic permittivity was typically 2% from the measured one, and at worst 35% too low."}, "notes": ["Those differ slightly, which adds to the error of any difference between the runs, and can by itself fail a check.", "The indices and the reflectance, at normal incidence, hold well below the gap and above the vibrations, and the polarisability is by Clausius and Mossotti's relation. A single permittivity is a mean over directions, and the single index and the reflectance follow from the mean electronic permittivity. The principal indices are listed lowest first, and the birefringence is their spread.", "Tensors have x along a and y in the plane of a and b, and a Born tensor is that of the atom at its site's listed position, with a row for each direction of the field. An element's sites are numbered in the structure's order.", "The structure's stability wasn't tested in HSE06.", "The values leave out spin–orbit coupling.", "The remaining notes are on the crystal's structure and ground state.", "The gap in r²SCAN is typically 20 to 30% too narrow, by our tests."], "caution": "Some of these results are doubtful; see the notes after them.", "values": {"electronic_permittivity": 2.96, "refractive_index": 1.72, "principal_refractive_indices": [1.691, 1.731, 1.735], "birefringence": 0.044, "reflectance_below_the_gap": 0.07, "electronic_polarisability_Å3_per_formula_unit": 15.3, "electronic_permittivity_tensor": [[3.01, 0, 0], [0, 3.0, 0], [0, 0, 2.86]], "born_charges_e": [{"site": "Al1", "mean": 2.67, "tensor": [[2.49, 0.24, -0.17], [-0.22, 2.91, -0.01], [-0.12, -0.06, 2.61]]}, {"site": "Al2", "mean": 2.68, "tensor": [[2.95, -0.16, -0.17], [-0.02, 2.42, 0.07], [-0.15, 0.15, 2.68]]}, {"site": "Sn", "mean": 2.62, "tensor": [[2.65, 0, 0], [0, 2.8, -0.09], [0, -0.06, 2.41]]}, {"site": "O1", "mean": -1.93, "tensor": [[-1.89, 0, 0], [0, -2.38, -0.81], [0, -0.61, -1.52]]}, {"site": "O2", "mean": -1.98, "tensor": [[-2.29, -0.19, 0.74], [-0.13, -2.09, 0.46], [0.6, 0.32, -1.57]]}, {"site": "O3", "mean": -1.84, "tensor": [[-1.78, -0.14, 0.31], [-0.06, -1.62, 0.18], [0.18, 0.23, -2.12]]}, {"site": "O4", "mean": -1.88, "tensor": [[-1.75, -0.25, -0.27], [-0.24, -1.82, 0.05], [-0.22, 0.11, -2.06]]}]}, "structure": {"cell": {"a": 12.64, "b": 5.177, "c": 4.966}, "sites": [["Al", "4b", 0.1207, 0.1699, 0], ["Al", "4b", 0.2443, 0.6732, 0.0139], ["Sn", "2a", 0, 0.6663, 0.3401], ["O", "2a", 0, 0.3104, 0.1005], ["O", "4b", 0.1237, 0.8375, 0.0835], ["O", "4b", 0.1479, 0.1957, 0.6646], ["O", "4b", 0.2199, 0.3643, 0.1676]], "relaxed_in": "r²SCAN", "starting_structure": "a calculated one from the Alexandria database"}, "ground_state": {"method": "r²SCAN", "program": "dft", "energy_above_hull_meV_per_atom": 110, "magnetic_order": "none"}, "notes_on_the_results": {"notes": ["The field's k-mesh was a little too coarse. So HSE06's response is corrected by two thirds of the change that r²SCAN shows from that mesh to a converged one, since HSE06's electronic permittivity changed by about that share in our tests. Uncorrected, the mean electronic permittivity is 2.94."]}, "run_times": {"this_property": ["HSE06 single point (24 atoms, 8 k-points): 18 s on 16 vCPUs (AMD EPYC).", "HSE06 DFPT permittivity and Born charges with their ground state (24 atoms, 8 k-points): 6.3 min on 16 vCPUs (AMD EPYC).", "r²SCAN DFPT permittivity and Born charges with their ground state (24 atoms, 8 k-points): 98 s on 4 vCPUs (AMD EPYC).", "r²SCAN DFPT permittivity and Born charges with their ground state (24 atoms, 32 k-points, further k-points of its own for the field's response): 15 s on 16 vCPUs (AMD EPYC).", "Together these used 1.9 vCPU-hours."]}}